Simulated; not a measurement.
{"formula": "CuNiSbS4", "space_group": "Imma", "property": "a calculation that gave no result", "of": {"calculation": "magnetocrystalline anisotropy", "settings": {"functional": "r2SCAN", "self-consistent": false}}, "method": {"name": "magnetocrystalline anisotropy, for the crystal as relaxed in r²SCAN", "program": "dft"}, "notes": ["The remaining notes are on the crystal's structure and ground state.", "r²SCAN can choose the wrong magnetic order, or give one to a crystal that really has none."], "caution": "The crystal's structure or ground state is in some doubt; see the notes after the results.", "structure": {"cell": {"a": 7.115, "b": 7.276, "c": 10.009}, "sites": [["Cu", "4e", 0, 0.25, 0.6464], ["Ni", "4c", 0.25, 0.25, 0.25], ["Sb", "4a", 0, 0, 0], ["S", "8h", 0, 0.0248, 0.2478], ["S", "8i", 0.2456, 0.25, 0.4927]], "relaxed_in": "r²SCAN", "starting_structure": "a calculated one from the Alexandria database"}, "ground_state": {"method": "r²SCAN", "program": "dft", "energy_above_hull_meV_per_atom": 25, "magnetic_order": "antiferromagnetic"}, "notes_on_the_results": {"notes": ["The anisotropy is not settled, since the spins' response to spin–orbit coupling comes out unstable. An unstable response may be the method's fault, or the calculated collinear order may be no minimum.", "The remaining notes are on the crystal's structure and ground state.", "The ground state's band edges weren't searched for again with spin–orbit coupling, so its gap with that may be too wide.", "Calculated moments can open a gap as narrow as this crystal's in one that is really a metal, as r²SCAN's do in TaSe₂, though a real gap may also be wider."]}, "run_times": {"this_calculation": ["r²SCAN single point with force-theorem magnetic anisotropy, stopped by an error, 3 runs (28 atoms, 36 k-points, spin-polarised): 50 s to 2.1 min each on 16 vCPUs, summing to 4.6 min."]}}